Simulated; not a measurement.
{"title": "Infrared bands before and after a step. Next cycle's ligand exchange, on α-cristobalite SiO₂(101) with 4.9 single silanols per nm²: first HfCl₄ binds at O–H and loses Cl as HCl; then H₂O replaces the grafted group's Cl with OH, releasing HCl (three times); and in this step SiMe₃(NMe₂) binds at the grafted group's O–H and loses NMe₂ as HNMe₂", "sort": "next cycle's ligand exchange", "process": "Steps of this sort occur in an inhibitor's adsorption for area-selective deposition. These molecules and this surface are one of many combinations that were calculated for comparison, and need not be a working process.", "equation": "Hf–O–H* + SiMe₃(NMe₂) → Hf–O–SiMe₃* + HNMe₂", "notation": "A star marks what is bound to the surface. The atoms before a grafted atom count the surface's hydrogens that its ligands have taken, and it may be bonded to more. Me is methyl and NMe₂ is dimethylamido.", "surface": "α-cristobalite SiO₂(101) with 4.9 single silanols per nm², carrying the product of O–H* + HfCl₄ → O–HfCl₃* + HCl, and then of O–HfCl₃* + H₂O → O–HfCl₂(OH)* + HCl, and then of O–HfCl₂(OH)* + H₂O → O–HfCl(OH)₂* + HCl, and then of O–HfCl(OH)₂* + H₂O → O–Hf(OH)₃* + HCl. Its Hf atom is bonded to one O and one OH of the face's own", "molecules": ["HfCl₄, hafnium tetrachloride", "H₂O, water", "SiMe₃(NMe₂), (dimethylamino)trimethylsilane (DMATMS)", "HNMe₂, dimethylamine"], "series": [{"series": "on α-cristobalite SiO₂(101) with 4.9 single silanols per nm²: first HfCl₄ binds at O–H and loses Cl as HCl; then H₂O replaces the grafted group's Cl with OH, releasing HCl (three times); and in this step a precursor of Si binds at the grafted group's O–H and loses NMe₂ as HNMe₂", "what_changes": "the rest of the precursor", "here": "SiMe₃(NMe₂)"}, {"series": "on α-cristobalite SiO₂(101) with 4.9 single silanols per nm², at a grafted M–OH: SiMe₃(NMe₂) binds at O–H and loses NMe₂ as HNMe₂", "what_changes": "the hydroxide or amide that is grafted beneath", "here": "Hf(OH)₃"}], "method": {"structures": "The slab was cut from the bulk crystal, with two sheets of tetrahedra. Its lowest layers are held at the bulk's places, and their cut bonds are capped with H. Its top was annealed with the learned potential PET-MAD-S 1.6, and r²SCAN+rVV10 then chose among several forms. The cell has r²SCAN+rVV10's own lattice constants. A learned potential (or in a few steps a rule) proposed the step's product, and r²SCAN+rVV10 in our DFT code relaxed it and the surface before the step. Lower forms may exist. The periodic cell is 12.86 by 12.86 Å at 99°, with about 10 Å of vacuum along z. For this record each method relaxed all but the 40 held atoms again, in that same cell, by our quasi-Newton optimiser on VASP's forces, to 0.015 eV/Å unless a doubt says otherwise.", "dft": "Plane-wave PAW DFT in VASP 6.6.1, with a cutoff of 520 eV, the Γ point alone, Gaussian smearing of 0.01 eV, a dipole correction, and no spin unless a note says so. A value is r²SCAN+rVV10's unless it names another method.", "vibrations": "Each method's force constants are from central differences of its forces, at ±0.03 Å, or ±0.015 Å for an H on C, N, O, F or another H. Only the atoms whose positions are listed move: the added and the reacting groups, some other groups whose bond to H the step stretches, shortens or turns, and some of the atoms that hold them. The others are held in place, and atoms that a translation of the slab relates share their constants.", "bands": "A band gathers nearby modes with one assignment, and gives their summed intensity and their mean wavenumber, weighted by the intensities of r²SCAN+rVV10's modes. Another method's modes, and those with every moving H replaced by D, are matched by overlap, and left out where that is poor. Modes under 300 cm⁻¹ aren't given, nor the slab's own, nor most that are dark because like groups move out of phase. A band's coupling is the kinetic energy that the held neighbours would have as free masses, as a share of its own. It's stated from 4%, where the band is less sure, and the band is left out from 8%, or from 30% for a ligand's own motion. Some that are given still lie among the slab's own phonons, and would mix with them.", "assignments": "Our code makes the assignments, by each bond's share of the potential energy and the bends' kinetic energies. Shares are rough for bends, and for bonds in a ring or a bridge, so a name with a share under half is unsure too. “On” lists a group's bonded neighbours, and a dash says nothing of a bond's order. Symmetric and antisymmetric compare a bridge's bonds to like atoms, and otherwise the like bonds of the atom that is named first. A skeletal bend changes the directions of the named atom's bonds to heavy atoms. Its share is scaled down above 1100 cm⁻¹, where such motion is mostly recoil. A group is called hydrogen-bonded if its H points towards a C, N, O or F within 2.2 Å, and weakly so within 2.6 Å. Those limits are 2.3 and 2.9 Å for a heavier chalcogen or halogen, and 1.8 and 2.05 Å for a hydride. A force constant is the Cartesian one between the bond's two atoms, along the bond, and not a valence one.", "intensities": "An intensity is the usual double-harmonic one, per mole of cells, for only the named directions of the field. The normal one is from the slope of the whole cell's dipole, so it includes the slab's screening, and is that for a field in the vacuum. That slope is found from the forces in fields of ±0.1 V/Å in PBEsol, and otherwise from the displacements. The in-plane one sums both directions, from PBEsol's Born charges by perturbation theory, with no dipole correction. These are rough on so few k-points, and what their sum misses zero by is taken off the slab's own heavy atoms. ", "anharmonicity": "“With anharmonicity” is an estimate for stretches of H, which takes each bond as a Morse oscillator whose exponent is from DFT's forces at ±0.06 Å, with one exponent for all of a carbon's H. It's rough for hydrogen-bonded groups."}, "known_errors": ["Against 27 measured bands of groups on oxides and nitrides, mostly as powders or films, r²SCAN+rVV10's wavenumbers (with anharmonicity for stretches of H, and otherwise harmonic) are a median 1.5% off, or 27 cm⁻¹, with 11 too high. 25 are within 6%, and the worst is 9% off. Of 24 differences of 20 cm⁻¹ or more between like bands, 19 have the right sign, and their median error is 60%. 2 more measured bands couldn't be matched with a calculated one. 1 hadn't finished, and couldn't turn the verdict. That missed our marks, which were a median of 2.5%, nine in ten within 6%, four signs in five, and differences to 50%.", "Intensities weren't checked on surfaces. In 21 measured bands of 8 small gases, r²SCAN+rVV10's are a median 18% off, and lie between 0.7 and 1.6 times the measured ones, which are themselves unsure by 10 to 20%.", "The former's intensities of over 10 km/mol changed by a median of under 1% (at most 87%).", "The former's intensities of over 10 km/mol changed by a median 3% (at most 25%).", "Wavenumbers are unscaled, and are for this one structure at rest, with its periodic images moving in phase. Overtones, Fermi resonances, line widths, temperature, other conformers and sites, and coupling to groups that are held are all left out."], "before_the_step": {"moving_atoms": "HfSi₄H₆O₇", "modes_given": "20 of 54", "bands": [{"assignment": "O–H stretch of OH on Hf", "at": "O117", "modes": 1, "harmonic_per_cm": {"r²SCAN+rVV10": 3928, "rev-vdW-DF2": 3804, "PBEsol": 3828}, "with_anharmonicity_per_cm": 3743, "harmonic_with_D_per_cm": 2864, "bond_Å": {"r²SCAN+rVV10": 0.954, "rev-vdW-DF2": 0.964, "PBEsol": 0.964}, "force_constant_eV_per_Å2": 53.3}, {"assignment": "O–H stretch of OH on Hf", "at": "O114", "modes": 1, "harmonic_per_cm": {"r²SCAN+rVV10": 3852, "rev-vdW-DF2": 3728, "PBEsol": 3752}, "with_anharmonicity_per_cm": 3667, "harmonic_with_D_per_cm": 2806, "normal_intensity_km_per_mol": {"r²SCAN+rVV10": 0.4, "rev-vdW-DF2": 0.7, "PBEsol": 1.0}, "bond_Å": {"r²SCAN+rVV10": 0.959, "rev-vdW-DF2": 0.969, "PBEsol": 0.969}, "force_constant_eV_per_Å2": 51.2}, {"assignment": "O–H stretch of OH on Hf", "at": "O111", "modes": 1, "harmonic_per_cm": {"r²SCAN+rVV10": 3807, "rev-vdW-DF2": 3683, "PBEsol": 3708}, "with_anharmonicity_per_cm": 3623, "harmonic_with_D_per_cm": 2771, "bond_Å": {"r²SCAN+rVV10": 0.962, "rev-vdW-DF2": 0.973, "PBEsol": 0.973}, "force_constant_eV_per_Å2": 49.6}, {"assignment": "O–H stretch of OH on Hf and Si", "at": "O104", "modes": 1, "harmonic_per_cm": {"r²SCAN+rVV10": 3693, "rev-vdW-DF2": 3574, "PBEsol": 3540}, "with_anharmonicity_per_cm": 3501, "harmonic_with_D_per_cm": 2688, "bond_Å": {"r²SCAN+rVV10": 0.969, "rev-vdW-DF2": 0.979, "PBEsol": 0.982}, "force_constant_eV_per_Å2": 46.2}, {"assignment": "O–H stretch of weakly hydrogen-bonded OH on Si", "at": "O100", "modes": 1, "harmonic_per_cm": {"r²SCAN+rVV10": 3683, "rev-vdW-DF2": 3530, "PBEsol": 3479}, "with_anharmonicity_per_cm": 3484, "harmonic_with_D_per_cm": 2683, "bond_Å": {"r²SCAN+rVV10": 0.969, "rev-vdW-DF2": 0.981, "PBEsol": 0.985}, "force_constant_eV_per_Å2": 46.8, "hydrogen_bond": "2.29 Å from H to O"}, {"assignment": "O–H stretch of hydrogen-bonded OH on Si", "at": "O105", "modes": 1, "harmonic_per_cm": {"r²SCAN+rVV10": 3333, "rev-vdW-DF2": 3198, "PBEsol": 3054}, "with_anharmonicity_per_cm": 3067, "harmonic_with_D_per_cm": 2433, "bond_Å": {"r²SCAN+rVV10": 0.984, "rev-vdW-DF2": 0.997, "PBEsol": 1.007}, "force_constant_eV_per_Å2": 39.0, "hydrogen_bond": "1.77 Å from H to O"}, {"assignment": "bend of OH on Si", "at": "O105", "modes": 1, "harmonic_per_cm": {"r²SCAN+rVV10": 1088, "rev-vdW-DF2": 1074, "PBEsol": 1107}, "harmonic_with_D_per_cm": 808}, {"assignment": "Si–O stretch of O on Hf and Si", "at": "O98", "share_percent": 52, "mixed_with": "Hf–O stretch of O on Hf and Si (19%)", "modes": 1, "harmonic_per_cm": {"r²SCAN+rVV10": 1050, "rev-vdW-DF2": 1017, "PBEsol": 1026}, "harmonic_with_D_per_cm": 1046, "bond_Å": {"r²SCAN+rVV10": 1.608, "rev-vdW-DF2": 1.621, "PBEsol": 1.619}, "force_constant_eV_per_Å2": 26.6}, {"assignment": "bend of OH on Hf and Si", "at": "O104", "share_percent": 79, "modes": 1, "harmonic_per_cm": {"r²SCAN+rVV10": 1005, "rev-vdW-DF2": 978, "PBEsol": 954}}, {"assignment": "bend of OH on Si", "at": "O100", "share_percent": 67, "mixed_with": "Si–O stretch of OH on Si (17%); motion of the slab's own bonds (15%)", "modes": 1, "harmonic_per_cm": {"r²SCAN+rVV10": 985, "rev-vdW-DF2": 975, "PBEsol": 990}}, {"assignment": "Si–O stretch of OH on Si", "at": "O105", "modes": 1, "harmonic_per_cm": {"r²SCAN+rVV10": 960, "rev-vdW-DF2": 926, "PBEsol": 944}, "harmonic_with_D_per_cm": 958, "bond_Å": {"r²SCAN+rVV10": 1.616, "rev-vdW-DF2": 1.63, "PBEsol": 1.625}, "force_constant_eV_per_Å2": 28.1}, {"assignment": "Si–O stretch of OH on Si", "at": "O100", "share_percent": 76, "mixed_with": "motion of the slab's own bonds (16%)", "modes": 1, "harmonic_per_cm": {"r²SCAN+rVV10": 909, "rev-vdW-DF2": 880, "PBEsol": 893}, "harmonic_with_D_per_cm": 918, "bond_Å": {"r²SCAN+rVV10": 1.63, "rev-vdW-DF2": 1.643, "PBEsol": 1.64}, "force_constant_eV_per_Å2": 26.3}, {"assignment": "Si–O stretch of OH on Hf and Si", "at": "O104", "modes": 1, "harmonic_per_cm": {"r²SCAN+rVV10": 851, "rev-vdW-DF2": 819, "PBEsol": 828}, "harmonic_with_D_per_cm": 859, "bond_Å": {"r²SCAN+rVV10": 1.668, "rev-vdW-DF2": 1.682, "PBEsol": 1.679}, "force_constant_eV_per_Å2": 19.9}, {"assignment": "torsion of OH on Si", "at": "O105", "share_percent": 76, "modes": 1, "harmonic_per_cm": {"r²SCAN+rVV10": 814, "rev-vdW-DF2": 799, "PBEsol": 869}}, {"assignment": "bend of OH on Hf", "at": "O111", "coupling_percent": 12, "modes": 1, "harmonic_per_cm": {"r²SCAN+rVV10": 744, "rev-vdW-DF2": 737, "PBEsol": 748}}, {"assignment": "Hf–O stretch of OH on Hf", "at": "O117", "coupling_percent": 7, "modes": 1, "harmonic_per_cm": {"r²SCAN+rVV10": 698, "rev-vdW-DF2": 681, "PBEsol": 695}, "harmonic_with_D_per_cm": 679, "bond_Å": {"r²SCAN+rVV10": 1.919, "rev-vdW-DF2": 1.928, "PBEsol": 1.918}, "force_constant_eV_per_Å2": 24.9}, {"assignment": "Hf–O stretch of OH on Hf", "at": "O114", "share_percent": 55, "mixed_with": "bend of OH on Hf (30%)", "coupling_percent": 4, "modes": 1, "harmonic_per_cm": {"r²SCAN+rVV10": 617, "rev-vdW-DF2": 610, "PBEsol": 618}, "normal_intensity_km_per_mol": {"r²SCAN+rVV10": 0.3, "rev-vdW-DF2": 0.4, "PBEsol": 0.7}, "bond_Å": {"r²SCAN+rVV10": 1.988, "rev-vdW-DF2": 1.999, "PBEsol": 1.993}, "force_constant_eV_per_Å2": 17.1}, {"assignment": "bend of OH on Hf and Si", "at": "O104", "share_percent": 41, "mixed_with": "bend of OH on Hf (24%); Hf–O stretch of OH on Hf (18%)", "coupling_percent": 8, "modes": 2, "harmonic_per_cm": {"r²SCAN+rVV10": 534, "rev-vdW-DF2": 517, "PBEsol": 542}, "range_per_cm": [528, 539], "harmonic_with_D_per_cm": 423}, {"assignment": "torsion of OH on Hf", "at": "O111", "coupling_percent": 20, "modes": 1, "harmonic_per_cm": {"r²SCAN+rVV10": 448, "rev-vdW-DF2": 439, "PBEsol": 439}, "harmonic_with_D_per_cm": 344}], "strongest_left_out_for_their_coupling": ["Hf–O stretch of OH on Hf", "torsion of OH on Hf", "torsion of OH on Si", "skeletal bend at Hf on five O", "Hf–O stretch of OH on Hf and Si", "Hf–O stretch of O on Hf and Si"], "agreement": "rev-vdW-DF2's wavenumbers lie a mean 2.7% below r²SCAN+rVV10's, and it agrees on the order of 45 of 45 pairs of bands 20 to 200 cm⁻¹ apart. PBEsol's wavenumbers lie a mean 1.6% below r²SCAN+rVV10's, and it agrees on the order of 43 of 45 pairs of bands 20 to 200 cm⁻¹ apart."}, "after_the_step": {"moving_atoms": "HfSi₅C₃H₁₄O₇", "modes_given": "44 of 90", "bands": [{"assignment": "O–H stretch of OH on Hf", "at": "O114", "modes": 1, "harmonic_per_cm": {"r²SCAN+rVV10": 3857, "rev-vdW-DF2": 3729, "PBEsol": 3749}, "with_anharmonicity_per_cm": 3671, "harmonic_with_D_per_cm": 2809, "bond_Å": {"r²SCAN+rVV10": 0.959, "rev-vdW-DF2": 0.969, "PBEsol": 0.969}, "force_constant_eV_per_Å2": 51.3}, {"assignment": "O–H stretch of OH on Hf", "at": "O111", "modes": 1, "harmonic_per_cm": {"r²SCAN+rVV10": 3810, "rev-vdW-DF2": 3687, "PBEsol": 3712}, "with_anharmonicity_per_cm": 3626, "harmonic_with_D_per_cm": 2773, "bond_Å": {"r²SCAN+rVV10": 0.962, "rev-vdW-DF2": 0.972, "PBEsol": 0.972}, "force_constant_eV_per_Å2": 49.7}, {"assignment": "O–H stretch of weakly hydrogen-bonded OH on Si", "at": "O100", "modes": 1, "harmonic_per_cm": {"r²SCAN+rVV10": 3756, "rev-vdW-DF2": 3544, "PBEsol": 3475}, "with_anharmonicity_per_cm": 3564, "harmonic_with_D_per_cm": 2735, "bond_Å": {"r²SCAN+rVV10": 0.965, "rev-vdW-DF2": 0.981, "PBEsol": 0.986}, "force_constant_eV_per_Å2": 48.2, "hydrogen_bond": "2.54 Å from H to C"}, {"assignment": "O–H stretch of OH on Hf and Si", "at": "O104", "modes": 1, "harmonic_per_cm": {"r²SCAN+rVV10": 3710, "rev-vdW-DF2": 3589, "PBEsol": 3545}, "with_anharmonicity_per_cm": 3520, "harmonic_with_D_per_cm": 2701, "bond_Å": {"r²SCAN+rVV10": 0.968, "rev-vdW-DF2": 0.978, "PBEsol": 0.982}, "force_constant_eV_per_Å2": 46.7}, {"assignment": "O–H stretch of hydrogen-bonded OH on Si", "at": "O105", "modes": 1, "harmonic_per_cm": {"r²SCAN+rVV10": 3429, "rev-vdW-DF2": 3238, "PBEsol": 3041}, "with_anharmonicity_per_cm": 3177, "harmonic_with_D_per_cm": 2503, "bond_Å": {"r²SCAN+rVV10": 0.979, "rev-vdW-DF2": 0.995, "PBEsol": 1.007}, "force_constant_eV_per_Å2": 41.2, "hydrogen_bond": "1.83 Å from H to O"}, {"assignment": "antisymmetric C–H stretch of CH₃ on Si", "at": "C120 C124 C128", "modes": 6, "harmonic_per_cm": {"r²SCAN+rVV10": 3094, "rev-vdW-DF2": 3010, "PBEsol": 3038}, "range_per_cm": [3087, 3103], "with_anharmonicity_per_cm": 2967, "harmonic_with_D_per_cm": 2288, "normal_intensity_km_per_mol": {"r²SCAN+rVV10": 9.3, "rev-vdW-DF2": 9.1, "PBEsol": 48}, "in_plane_intensity_km_per_mol": {"PBEsol": 330}, "bond_Å": {"r²SCAN+rVV10": 1.095, "rev-vdW-DF2": 1.103, "PBEsol": 1.104}, "force_constant_eV_per_Å2": 30.0}, {"assignment": "symmetric C–H stretch of CH₃ on Si", "at": "C120 C124 C128", "modes": 3, "harmonic_per_cm": {"r²SCAN+rVV10": 3012, "rev-vdW-DF2": 2935, "PBEsol": 2950}, "range_per_cm": [3000, 3016], "with_anharmonicity_per_cm": 2885, "harmonic_with_D_per_cm": 2164, "normal_intensity_km_per_mol": {"r²SCAN+rVV10": 4.5, "rev-vdW-DF2": 4.7, "PBEsol": 3.0}, "in_plane_intensity_km_per_mol": {"PBEsol": 4.3}, "bond_Å": {"r²SCAN+rVV10": 1.095, "rev-vdW-DF2": 1.103, "PBEsol": 1.104}, "force_constant_eV_per_Å2": 30.0}, {"assignment": "antisymmetric deformation of CH₃ on Si", "at": "C120 C124 C128", "modes": 6, "harmonic_per_cm": {"r²SCAN+rVV10": 1448, "rev-vdW-DF2": 1406, "PBEsol": 1384}, "range_per_cm": [1433, 1457], "harmonic_with_D_per_cm": 1044, "normal_intensity_km_per_mol": {"r²SCAN+rVV10": 3.0, "rev-vdW-DF2": 3.3, "PBEsol": 5.0}, "in_plane_intensity_km_per_mol": {"PBEsol": 13}}, {"assignment": "umbrella of CH₃ on Si", "at": "C120 C124 C128", "modes": 3, "harmonic_per_cm": {"r²SCAN+rVV10": 1264, "rev-vdW-DF2": 1237, "PBEsol": 1210}, "range_per_cm": [1259, 1273], "harmonic_with_D_per_cm": 1006, "normal_intensity_km_per_mol": {"r²SCAN+rVV10": 48, "rev-vdW-DF2": 40, "PBEsol": 41}, "in_plane_intensity_km_per_mol": {"PBEsol": 91}}, {"assignment": "Si–O stretch of O on Hf and Si", "at": "O98", "share_percent": 56, "mixed_with": "Hf–O stretch of O on Hf and Si (21%)", "modes": 1, "harmonic_per_cm": {"r²SCAN+rVV10": 1064, "rev-vdW-DF2": 1031, "PBEsol": 1040}, "harmonic_with_D_per_cm": 1062, "bond_Å": {"r²SCAN+rVV10": 1.61, "rev-vdW-DF2": 1.622, "PBEsol": 1.621}, "force_constant_eV_per_Å2": 26.3}, {"assignment": "bend of OH on Si", "at": "O105", "share_percent": 53, "mixed_with": "Si–O stretch of OH on Si (28%); motion of the slab's own bonds (16%)", "modes": 1, "harmonic_per_cm": {"r²SCAN+rVV10": 1029, "rev-vdW-DF2": 1039, "PBEsol": 1111}, "normal_intensity_km_per_mol": {"r²SCAN+rVV10": 0.0, "rev-vdW-DF2": 110, "PBEsol": 28}}, {"assignment": "bend of OH on Hf and Si", "at": "O104", "modes": 1, "harmonic_per_cm": {"r²SCAN+rVV10": 996, "rev-vdW-DF2": 966, "PBEsol": 947}}, {"assignment": "Si–O stretch of OH on Si", "at": "O100 O105", "share_percent": 53, "mixed_with": "bend of OH on Si (23%); motion of the slab's own bonds (19%)", "modes": 2, "harmonic_per_cm": {"r²SCAN+rVV10": 953, "rev-vdW-DF2": 939, "PBEsol": 963}, "range_per_cm": [950, 961], "by_field_per_cm": {"normal": 957, "in_plane": 951}, "bond_Å": {"r²SCAN+rVV10": 1.617, "rev-vdW-DF2": 1.635, "PBEsol": 1.631}, "force_constant_eV_per_Å2": 28.0}, {"assignment": "Si–O stretch of O on Hf and Si", "at": "O117", "share_percent": 63, "mixed_with": "antisymmetric Hf–O stretch of O on Hf and Si (26%)", "modes": 1, "harmonic_per_cm": {"r²SCAN+rVV10": 931, "rev-vdW-DF2": 902, "PBEsol": 958}, "harmonic_with_D_per_cm": 930, "bond_Å": {"r²SCAN+rVV10": 1.653, "rev-vdW-DF2": 1.673, "PBEsol": 1.663}, "force_constant_eV_per_Å2": 21.1}, {"assignment": "Si–O stretch of OH on Si", "at": "O100", "share_percent": 45, "mixed_with": "bend of OH on Si (28%); motion of the slab's own bonds (16%)", "modes": 1, "harmonic_per_cm": {"r²SCAN+rVV10": 898, "rev-vdW-DF2": 877, "PBEsol": 892}, "bond_Å": {"r²SCAN+rVV10": 1.628, "rev-vdW-DF2": 1.644, "PBEsol": 1.64}, "force_constant_eV_per_Å2": 26.5}, {"assignment": "rock of CH₃ on Si", "at": "C120 C124 C128", "share_percent": 65, "modes": 3, "harmonic_per_cm": {"r²SCAN+rVV10": 861, "rev-vdW-DF2": 841, "PBEsol": 828}, "range_per_cm": [850, 868], "by_field_per_cm": {"normal": 867, "in_plane": 857}, "harmonic_with_D_per_cm": 741}, {"assignment": "Si–O stretch of OH on Hf and Si", "at": "O104", "share_percent": 68, "modes": 1, "harmonic_per_cm": {"r²SCAN+rVV10": 855, "rev-vdW-DF2": 824, "PBEsol": 832}, "harmonic_with_D_per_cm": 857, "bond_Å": {"r²SCAN+rVV10": 1.665, "rev-vdW-DF2": 1.677, "PBEsol": 1.676}, "force_constant_eV_per_Å2": 20.5}, {"assignment": "torsion of OH on Si", "at": "O105", "share_percent": 62, "modes": 1, "harmonic_per_cm": {"r²SCAN+rVV10": 774, "rev-vdW-DF2": 784, "PBEsol": 865}}, {"assignment": "rock of CH₃ on Si", "at": "C120 C124 C128", "share_percent": 59, "mixed_with": "antisymmetric Si–C stretch of CH₃ on Si (24%)", "modes": 2, "harmonic_per_cm": {"r²SCAN+rVV10": 767, "rev-vdW-DF2": 745, "PBEsol": 736}, "range_per_cm": [763, 769], "by_field_per_cm": {"normal": 763, "in_plane": 768}, "harmonic_with_D_per_cm": 624}, {"assignment": "bend of OH on Hf", "at": "O111", "share_percent": 75, "coupling_percent": 17, "modes": 1, "harmonic_per_cm": {"r²SCAN+rVV10": 722, "rev-vdW-DF2": 715, "PBEsol": 732}, "normal_intensity_km_per_mol": {"r²SCAN+rVV10": 1.8, "rev-vdW-DF2": 6.5, "PBEsol": 3.1}}, {"assignment": "rock of CH₃ on Si", "at": "C120 C124 C128", "modes": 1, "harmonic_per_cm": {"r²SCAN+rVV10": 672, "rev-vdW-DF2": 658, "PBEsol": 637}, "harmonic_with_D_per_cm": 506, "normal_intensity_km_per_mol": {"r²SCAN+rVV10": 0.1, "rev-vdW-DF2": 0.0, "PBEsol": 0.0}, "in_plane_intensity_km_per_mol": {"PBEsol": 0.8}}, {"assignment": "symmetric Si–C stretch of CH₃ on Si", "at": "C120 C124 C128", "modes": 1, "harmonic_per_cm": {"r²SCAN+rVV10": 635, "rev-vdW-DF2": 617, "PBEsol": 621}, "harmonic_with_D_per_cm": 553, "bond_Å": {"r²SCAN+rVV10": 1.865, "rev-vdW-DF2": 1.874, "PBEsol": 1.868}, "force_constant_eV_per_Å2": 14.8}, {"assignment": "Hf–O stretch of OH on Hf", "at": "O114", "share_percent": 68, "mixed_with": "bend of OH on Hf (21%)", "modes": 1, "harmonic_per_cm": {"r²SCAN+rVV10": 623, "rev-vdW-DF2": 607, "PBEsol": 619}, "normal_intensity_km_per_mol": {"r²SCAN+rVV10": 1.2, "rev-vdW-DF2": 1.3, "PBEsol": 0.0}, "bond_Å": {"r²SCAN+rVV10": 1.984, "rev-vdW-DF2": 1.999, "PBEsol": 1.998}, "force_constant_eV_per_Å2": 18.0}, {"assignment": "bend of OH on Hf", "at": "O114", "share_percent": 31, "mixed_with": "bend of OH on Hf and Si (28%); Hf–O stretch of OH on Hf (18%)", "coupling_percent": 7, "modes": 1, "harmonic_per_cm": {"r²SCAN+rVV10": 521, "rev-vdW-DF2": 518, "PBEsol": 546}}, {"assignment": "Hf–O stretch of O on Hf and Si", "at": "O117", "share_percent": 39, "mixed_with": "Si–O stretch of O on Hf and Si (19%)", "modes": 1, "harmonic_per_cm": {"r²SCAN+rVV10": 491, "rev-vdW-DF2": 465, "PBEsol": 407}, "harmonic_with_D_per_cm": 460, "in_plane_intensity_km_per_mol": {"PBEsol": 1.3}, "bond_Å": {"r²SCAN+rVV10": 1.925, "rev-vdW-DF2": 1.926, "PBEsol": 1.913}, "force_constant_eV_per_Å2": 21.5}, {"assignment": "torsion of OH on Hf", "at": "O111", "coupling_percent": 16, "modes": 1, "harmonic_per_cm": {"r²SCAN+rVV10": 457, "rev-vdW-DF2": 445, "PBEsol": 437}, "harmonic_with_D_per_cm": 350}], "strongest_left_out_for_their_coupling": ["Hf–O stretch of OH on Hf", "skeletal bend at Hf on five O", "bend of OH on Hf and Si", "Hf–O stretch of O on Hf and Si", "Hf–O stretch of OH on Hf and Si", "antisymmetric Si–C stretch of CH₃ on Si"], "agreement": "rev-vdW-DF2's wavenumbers lie a mean 2.6% below r²SCAN+rVV10's, and it agrees on the order of 71 of 73 pairs of bands 20 to 200 cm⁻¹ apart. PBEsol's wavenumbers lie a mean 2.3% below r²SCAN+rVV10's, and it agrees on the order of 66 of 73 pairs of bands 20 to 200 cm⁻¹ apart."}, "difference_spectrum": {"about": "r²SCAN+rVV10's harmonic spectrum of the moving groups alone, after the step less before, for a field along the normal, with Gaussian lines 20 cm⁻¹ wide at half height. These are its largest peaks above 1150 cm⁻¹ that come from the bands given, each as the km/mol of one line of the same height. A band that only shifts makes a loss beside a gain, though one of the two can be too low or too weak to be listed. Gases aren't included. Nor are any groups that were held, whose intensities can change by as much or more, as an adsorbate screens or turns them.", "peaks": [{"per_cm": 3928, "mostly": "O–H stretch of OH on Hf"}, {"per_cm": 3858, "mostly": "O–H stretch of OH on Hf"}, {"per_cm": 3803, "mostly": "O–H stretch of OH on Hf"}, {"per_cm": 3756, "mostly": "O–H stretch of weakly hydrogen-bonded OH on Si"}, {"per_cm": 3712, "mostly": "O–H stretch of OH on Hf and Si"}, {"per_cm": 3687, "mostly": "O–H stretch of weakly hydrogen-bonded OH on Si"}, {"per_cm": 3429, "mostly": "O–H stretch of hydrogen-bonded OH on Si"}, {"per_cm": 3333, "mostly": "O–H stretch of hydrogen-bonded OH on Si"}, {"per_cm": 3093, "gain": 8.3, "mostly": "antisymmetric C–H stretch of CH₃ on Si"}, {"per_cm": 3016, "gain": 4.3, "mostly": "symmetric C–H stretch of CH₃ on Si"}, {"per_cm": 1447, "gain": 3.0, "mostly": "antisymmetric deformation of CH₃ on Si"}, {"per_cm": 1264, "gain": 45, "mostly": "umbrella of CH₃ on Si"}], "held_groups": "By PBEsol's forces in fields of ±0.1 V/Å, and with each bond as a local mode, the held bonds' stretches' summed normal intensity goes from 298 to 292 km/mol for 4 O–H."}, "run_times": ["r²SCAN+rVV10 relaxation in VASP, after a rough warm-up in PBEsol, 2 runs (118 to 130 atoms): 1,176 to 2,145 s each on 32 vCPUs (AMD EPYC).", "r²SCAN+rVV10 force constants and dipole derivatives by finite differences in VASP, after a rough warm-up in PBEsol, 18 runs (118 to 130 atoms): 1,263 to 7,140 s each on 32 vCPUs (AMD EPYC, Intel Xeon).", "rev-vdW-DF2 relaxation in VASP, after a rough warm-up in PBEsol, 2 runs (118 to 130 atoms): 2,139 to 5,349 s each on 16 vCPUs (AMD EPYC).", "rev-vdW-DF2 force constants and dipole derivatives by finite differences in VASP, after a rough warm-up in PBEsol, 13 runs (118 to 130 atoms): 1,245 to 12,643 s each on 16 vCPUs (AMD EPYC).", "PBEsol relaxation in VASP, after a rough warm-up in PBEsol, 3 runs (118 to 130 atoms): 324 to 4,051 s each on 16 vCPUs (AMD EPYC, Intel Xeon).", "PBEsol force constants and dipole derivatives by finite differences in VASP, after a rough warm-up in PBEsol, 13 runs (118 to 130 atoms): 648 to 6,085 s each on 16 vCPUs (AMD EPYC, Intel Xeon).", "PBEsol Born charges by perturbation theory in VASP, after a rough warm-up in PBEsol, 2 runs (118 to 130 atoms): 6,245 to 9,071 s each on 16 vCPUs (AMD EPYC).", "PBEsol forces in two fields along the normal in VASP, after a rough warm-up in PBEsol, 2 runs (118 to 130 atoms): 395 to 444 s each on 16 vCPUs (AMD EPYC)."]}